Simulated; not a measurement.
{"what": "Modifying a surface, as before an etch: added HF, on fluorinated monoclinic ZrO₂(001), with 7.5 bridging F per nm²", "coverage": "1 HF molecule in the cell, which is 0.9 per nm², or 1/4 for each (1×1) cell of the unreconstructed face", "series": "The coverage changes, through 1, 2, 4, 6 and 8 in the cell.", "method": "Plane-wave PAW DFT in our DFT code, with a smooth cutoff centred on 570 eV, a Γ-centred 2×2 mesh, a dipole correction, and Gaussian smearing of 0.02 eV, extrapolated to zero. Slabs and gases were relaxed in r²SCAN+rVV10. RPBE, rev-vdW-DF2 and HSE06 are single points on the r²SCAN+rVV10 structures and lattice, and of those only rev-vdW-DF2 has dispersion. The cell keeps the untreated lattice, so a modified layer can be strained. Energies have no zero-point, thermal or spin–orbit terms, and none is a barrier. Each slab's energy had a search for lower electronic states, spin-polarised ones included (a lighter one in HSE06). Each gas is the lowest of a few shapes, in each functional's own lowest spin, which needn't be the measured ground state.", "starting_surface": "Zr₃₂F₁₆O₅₆, over 107.3 Å². The slab was cut from the bulk crystal, with 4 trilayers, of which the lowest is held. Water was split on it, at places that were sought with the learned potential PET-MAD and ranked in r²SCAN+rVV10, and each OH was then replaced by F. Its back has the same ending, which is held too.", "search": "Basin hopping with short anneals, on the learned potentials PET-MAD-XS and PET-MAD-S (1.6), which have no spin, tried 4,739 structures, with the added atoms on the surface, in its bonds and beneath it. The surface's own atoms could move, but none was added or lost. A structure didn't count if a molecule had come off (but for a hydride that hydrogen bonds hold), if two like added atoms had bonded, if one lay among the held atoms, or if it stood over 6 Å above the starting top. DFT calculated 13 of them and relaxed 6, with PET-MAD-S choosing the optimiser's steps. The lowest in this cell needn't be the real surface's form, nor one that it can reach.", "known_errors": "This surface's values haven't been checked against measurements. On elemental metals, r²SCAN+rVV10 overbound 14 measured adatoms by a mean 12% of their bonds (0.41 eV), and RPBE erred by 5%. Against nine measured enthalpies of reactions among main-group gases, the bare electronic energies were off by a mean 2% (0.16 eV) in r²SCAN+rVV10, 8% in RPBE, 5% in rev-vdW-DF2 and 2% in HSE06. Against four of tungsten's fluorides, which also lack spin–orbit coupling, r²SCAN+rVV10 overbound by a mean 7% (0.9 eV). Removal energies haven't been checked against measurements, and aren't etch rates. They can jump by several eV between coverages, with how well the hole heals. Of about 1,600 whose remaining atoms another calculation also reached, a fifth were over 10% lower with the rest in its lowest known form. RPBE's removal energies can be far below the others'. In one test each on Si, TiN and HfO₂, relaxing the slabs in RPBE at its own volume raised them by 1, 5 and 19% (up to 0.65 eV), which closed under a fifth of that difference. A second search, twice as hard and from another seed, ended over 0.05 eV a cell above or below the first in 3 of 78 plain overlayers, and in 33 of 76 rebuilt layers. Those 33 differed by a median 3% of the mean reaction energy (0.04 eV), and four by over 10%. On the same structures and one k-point, VASP differed from our DFT code by a mean 0.7% in both 173 reaction energies (0.01 eV) and 100 removal energies (0.03 eV).", "lowest_structure_in_r²SCAN+rVV10": "The added atoms lie on the surface, and break none of its back bonds. Still whole: 0 of the 1 HF.", "reaction_energies_eV (negative is downhill)": [{"reaction": "HF(g) → HF(surface, split or whole)", "mean_from_the_starting_surface": {"r²SCAN+rVV10": -1.52, "RPBE": -0.85, "rev-vdW-DF2": -1.31, "HSE06": -1.27}, "methods_on_its_sign": "they agree"}], "taking_off_an_atom": {"about": "The energy to take one atom of the surface into the gas, alone or with ligands from within 5 Å. PET-MAD-S ranked up to 12 unlike atoms that have enough within that reach, mostly with only their own and the nearest others, and DFT relaxed what the easiest of those left behind. That had no further search, so each value is an upper bound on its reaction's energy in this cell. A lone atom was taken from a modified site. Bonds and moves are net changes, since a like atom can drop into the hole. Only these products were tried.", "from_this_surface": [{"leaves_as": "ZrF₄(g)", "its_unpaired_electrons_in_r²SCAN+rVV10": 0, "energy_eV": {"r²SCAN+rVV10": 5.22, "RPBE": 2.3, "rev-vdW-DF2": 4.34, "HSE06": 3.96}, "methods_on_the_sign": "they agree", "bonds_cut": {"Zr–O": 4, "Zr–F": 5}, "net_bonds_gained_by_the_rest": {"Zr–O": 1}, "its_ligands": "It had 2 of its 4 ligands, and took 2 from other atoms.", "atoms_tried": 8, "largest_move_of_the_rest_Å": 3.24}]}, "the_modified_layer": {"about": "All in r²SCAN+rVV10, as means over each group. For the surface's own atoms, two numbers are the values before and after the modification. Bonds are judged by distance. A back bond joins two of the starting surface's atoms, other than H and terminal groups, and counts as broken once it's 25% longer or another atom has gone into it. ICOHP (more negative for a stronger covalent bond, and not a bond energy) and the bond order ICOBI come from our DFT code's own, still provisional projection, and compare only between bonds of the same elements. Bader's charges are left out where their basins are in doubt. Löwdin's depend on the projection, and show only trends.", "added_atoms": [{"atoms": "1 F, bonded to 1 Zr", "height_over_those_Å": 1.73, "Bader_charge_e": -0.7, "Löwdin_charge_e": -0.45, "F–Zr": {"length_Å": 1.93, "ICOHP_eV": -6.38, "ICOBI": 0.8}}, {"atoms": "1 H, bonded to 1 O", "height_over_those_Å": 0.91, "Bader_charge_e": 0.63, "Löwdin_charge_e": 0.44, "H–O": {"length_Å": 0.966, "ICOHP_eV": -9.21, "ICOBI": 0.77}}], "lowest_and_highest_added_atom_over_the_starting_top_Å": [0.78, 0.8], "mean_distance_to_the_nearest_like_added_atom_Å": {"F": 10.26, "H": 10.26}, "the_surface's_atoms": [{"atoms": "1 O, bonded to 1 H of the added atoms", "rise_Å": 0.09, "Bader_charge_e": [-1.19, -1.26], "change_of_Löwdin_charge_e": -0.07, "back_bonds_an_atom": {"before": 2.0, "kept": 2.0}, "kept_back_bonds": {"to": "Zr", "length_Å": [1.951, 2.12], "ICOHP_eV": [-6.78, -4.29], "ICOBI": [0.981, 0.542]}}, {"atoms": "1 Zr, bonded to 1 F of the added atoms", "rise_Å": 0.21, "Bader_charge_e": [2.69, 2.77], "change_of_Löwdin_charge_e": 0.08, "back_bonds_an_atom": {"before": 6.0, "kept": 6.0}, "kept_back_bonds": {"to": "F, O", "length_Å": [2.087, 2.166], "ICOHP_eV": [-4.61, -3.76], "ICOBI": [0.594, 0.459]}}], "broken_back_bonds_in_the_cell": 0}, "levels_eV": {"about": "The edges are the highest filled and lowest empty levels on the mesh, from the vacuum over the top face. The whole slab's are often states of its untreated back, so the upper half's take only levels with a third or more of their weight above about the starting slab's middle, and can jump by 1 eV or more as a level crosses that share. They are a thin slab's, which may be surface states, and aren't the bulk's ionisation energy or electron affinity.", "edges": {"r²SCAN+rVV10": {"before": {"whole_slab": [-8.14, -3.7], "upper_half": [-8.15, -3.7]}, "after": {"whole_slab": [-8.19, -3.77], "upper_half": [-8.27, -3.77]}}, "HSE06": {"before": {"whole_slab": [-8.92, -3.36], "upper_half": [-8.93, -3.36]}, "after": {"whole_slab": [-8.98, -3.44], "upper_half": [-9.06, -3.44]}}}, "rise_of_the_vacuum_level_over_the_held_atoms'_potential": {"r²SCAN+rVV10": 0.05, "RPBE": 0.05, "rev-vdW-DF2": 0.04, "HSE06": 0.07}}, "other_structures": {"others_that_r²SCAN+rVV10_relaxed_to_within_0.01_to_0.2_eV_a_cell": 1, "some_with_other_sites_or_bonds (which needn't be the next lowest)": [{"r²SCAN+rVV10_energy_above_this_one_eV_a_cell": 0.26, "added_atoms": "1 F bonded to 2 Zr; 1 H bonded to 1 O. Broken bonds of the surface's own: 1."}]}, "structure": {"about": "Relaxed in r²SCAN+rVV10, in Cartesian Å, and without its 64 deepest atoms.", "cell": [[10.255, 0.0, 0.0], [0.0, 10.464, 0.0], [0.0, 0.0, 30.0]], "added": ["F 9.67 0.81 13.27", "H 7.59 1.64 13.25"], "others": ["F 7.85 9.23 12.50", "F 2.78 4.02 12.46", "F 2.78 9.25 12.44", "F 7.91 3.92 12.40", "O 7.36 1.40 12.34", "O 2.57 6.66 12.24", "O 7.69 6.64 12.24", "O 2.57 1.44 12.24", "F 0.29 4.22 11.85", "F 5.44 4.27 11.84", "F 5.44 9.49 11.81", "F 0.32 9.35 11.74", "Zr 9.00 0.28 11.54", "Zr 8.92 5.48 11.31", "Zr 3.78 0.25 11.31", "Zr 3.78 5.49 11.31", "Zr 1.70 2.78 11.10", "Zr 6.86 8.03 11.08", "Zr 1.74 7.99 11.05", "Zr 6.77 2.86 10.96", "O 5.15 6.89 10.71", "O 0.04 6.84 10.69", "O 0.01 1.65 10.68", "O 5.11 1.69 10.67", "O 8.37 9.21 10.03", "O 3.18 3.95 9.98", "O 3.22 9.19 9.97", "O 8.31 3.99 9.94", "O 7.86 1.33 9.81", "O 7.90 6.54 9.69", "O 2.75 1.29 9.68", "O 2.79 6.52 9.68", "O 5.99 8.83 9.19", "O 0.82 3.61 9.19", "O 5.93 3.64 9.17", "O 0.88 8.80 9.15", "Zr 9.47 2.40 8.79", "Zr 9.48 7.67 8.78", "Zr 4.37 7.66 8.77", "Zr 4.32 2.41 8.75"]}, "run_times": ["r²SCAN+rVV10 relaxation of the starting surface in our DFT code, with other functionals' single points (104 atoms): 1,384 s on 16 vCPUs (Intel Xeon).", "r²SCAN+rVV10 relaxations of a gas in our DFT code, with other functionals' single points, 2 runs (2 to 5 atoms): 324 to 1,851 s each on 8 vCPUs (AMD EPYC, Intel Xeon).", "relaxations with the treatment undone, on the learned potential PET-MAD-S (1.6): 86 s on 16 vCPUs (Intel Xeon).", "HSE06 single points in our DFT code, from r²SCAN+rVV10's states (104 atoms): 1,161 s on 32 vCPUs (AMD EPYC 9755).", "basin hopping on the learned potentials PET-MAD-XS and PET-MAD-S (1.6), 2 runs (106 atoms): 1,312 to 1,440 s each on 16 vCPUs (AMD EPYC).", "r²SCAN+rVV10 relaxations of a coverage's candidates in our DFT code, with other functionals' single points (106 atoms): 3,191 s on 16 vCPUs (Intel Xeon).", "r²SCAN+rVV10 relaxations of the surfaces that products leave behind, in our DFT code, with other functionals' single points (101 atoms): 595 s on 16 vCPUs (AMD EPYC).", "HSE06 single points in our DFT code, from r²SCAN+rVV10's states (106 atoms): 70 s on one H100."]}